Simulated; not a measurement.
{"fragment": "CH3OH", "formula": "CH4O", "covered_by": "(MeCp)*, 3 in the cell, or 1.9 a nm²", "abbreviations": {"MeCp": "methylcyclopentadienyl, C6H7"}, "face": "Rh(111)", "about": "Part of a network of reactions for the thermal atomic layer deposition of Rh on itself. The slab was cut from the crystal at rev-vdW-DF2's lattice (a = 3.811 Å), and is 6.6 Å thick, with its lowest 50% of atoms held. In rev-vdW-DF2's tests of this slab with Cl, CO and an adatom, a finer k-mesh than the energies' moved an energy of adsorption by up to 0.01 eV (0.6%), a wider cell (where the site was the same) by 0.04 eV (2.1%), and more held layers by 0.06 eV (3.0%), where the percentages are of those energies' mean size. The clean slab has no moment in rev-vdW-DF2, but r²SCAN+rVV10 has a magnetic state that is 3 meV an atom lower, which isn't used.", "method": "Plane-wave PAW DFT in our DFT code. rev-vdW-DF2 made the structures and vibrations, from starts that learned potentials proposed, and r²SCAN+rVV10, optB88-vdW and RPBE are single points on those structures. optB88-vdW is close kin to rev-vdW-DF2, so their agreement shows little. RPBE has no dispersion, so it binds large fragments too weakly, to the slab and to each other. A star marks what is adsorbed. Energies are electronic, with no zero-point energy unless they say so. PET-MAD ran with D3 dispersion. The slab is Rh100, with its lowest 50 atoms held, in a cell of 1.57 nm² by 25 Å, with a dipole correction. Its k-mesh is 2×2 shifted for structures and 3×3 for energies, which are extrapolated from a Gaussian smearing of 0.2 eV. Each energy had a search for lower electronic states. rev-vdW-DF2's also tested for a magnet, and the other methods have spin only where it found one. In a bond or a structure the slab's atoms are marked (s) and the layer's (l), and z is from the slab's highest atom under the layer alone. Atoms count as bonded within 1.22 times the sum of their covalent radii plus 0.1 Å, and hollows of different stacking aren't told apart. Wavenumbers are with the slab held still, so by the reduced mass the stretch of a bond to one of its atoms is too low, by up to about half where that atom is much the lighter. The layer is held still too, so the stretch of a heavy atom's bond to one of its light atoms can be several times too low. The layer's copies are spectators, and whatever the equation names is added to them. Every structure has that same count, which stay whole on the slab but are arranged anew, and its energy is taken against the layer alone, as its own search arranged it, which needn't be the lowest way. What is added can squeeze the spectators into the rest of a small cell, which can cost more than on a wide face at this coverage. Only a metal atom that is added, bare or in a complex, may bond to spectators, and not if one of its ligands is their like. Any other bond to one counts as another species, and so as another step. Whether such a layer would form, or last at a process's temperature, isn't tested here.", "the_layer_alone_in_rev-vdW-DF2": {"copies_by_their_bonds": {"C to 1 Rh (×5)": 3}}, "known_errors": ["Against 9 binding energies of H, O and small molecules on Ru, Rh and Ir, derived from measurements, the mean absolute error was 0.33 eV (29% of the mean size) in rev-vdW-DF2, 0.49 (43%) in r²SCAN+rVV10, 0.33 (29%) in optB88-vdW and 0.29 (25%) in RPBE. In rev-vdW-DF2, all of them were too strong. RPBE's error is mostly that of NH₃ and two alkanes, which it binds too weakly or not at all. In rev-vdW-DF2, 7 differences between them of over 0.2 eV (0.61 on average) were 25% off, and 100% had the right sign. So rev-vdW-DF2 missed our pass mark (0.2 eV and 25%, with differences under 50% off and 85% right in sign). Trends between faces are barely tested. No measured case had a halogen, a precursor or a large ligand, or was on Mo or a compound.", "That check is of clean faces. Among spectators only two values were checked, water's binding among O on Ru and CO's barrier to burning among O on Rh (with 0.44 of a layer, against the measured 0.5), and the mean absolute error was 0.18 eV (20% of the mean size) in rev-vdW-DF2, 0.33 (37%) in r²SCAN+rVV10, 0.18 (21%) in optB88-vdW and 0.27 (30%) in RPBE. These are too few for a pass.", "A lower arrangement may exist. A fragment that is no step's reactant has seldom had such a start.", "Of 161 random states and tops on covered faces, a search twice as long from another seed found one lower by over 0.1 eV for 29 (18%), by 1.12 eV at most, and only a higher one for 25. It found one for 1 of the 2 that had none.", "In 14 random cases with no spin in the narrower cells, VASP's r²SCAN+rVV10 gave the saddles' heights over their two ends within 0.008 eV of this program's on average (1.0% of their mean size), and 0.04 eV at worst."], "search": "The learned potential PET-MAD relaxed 73 starts, and then 32 changes to the lowest. Another learned potential relaxed the lowest again. DFT relaxed 4 of the proposed structures.", "reaction": "CH3OH(g) → CH3OH*", "its_energy_eV": {"covered": {"rev-vdW-DF2": -0.51, "r²SCAN+rVV10": -0.59, "optB88-vdW": -0.59, "RPBE": 0.1, "range": "0.69 eV, 154% of their mean size (0.08 eV without RPBE)", "signs": "differ, but only by RPBE's"}, "clean": {"rev-vdW-DF2": -0.66, "r²SCAN+rVV10": -0.82, "optB88-vdW": -0.7, "RPBE": -0.03}}, "rise_from_the_clean_face_eV": {"rev-vdW-DF2": 0.15, "r²SCAN+rVV10": 0.23, "optB88-vdW": 0.11, "RPBE": 0.13, "range": "0.12 eV, 77% of their mean size (0.12 eV without RPBE)", "signs": "agree"}, "in_rev-vdW-DF2": {"bonded": "no bond to the slab", "bonded_on_the_clean_face": "O to 1 Rh", "bonds_to_the_slab_Å": "none, and the nearest contact is 2.43 Å", "own_bonds_Å": {"C1–H2": 1.1, "C1–H3": 1.11, "C1–H4": 1.1, "C1–O5": 1.43, "O5–H6": 0.99}, "bader_charge_e": -0.08, "bader_charges_e": {"C1": 0.5, "H2": 0.01, "H3": -0.01, "H4": 0.0, "O5": -1.07, "H6": 0.5}, "work_function_eV": {"the_layer_alone": 3.85, "with_it": 4.01}, "wavenumbers_cm-1": "43 55 74 80 96 128 445 1004 1053 1131 1330 1412 1433 1449 2883 2928 3006 3257", "to_the_nearest_spectators_Å": ["O5–H(l) 2.54", "O5–H(l) 2.58", "H4–H(l) 2.72"], "structure_Å": "C1 0.00 0.00 3.44; H2 -0.20 0.33 4.47; H3 0.27 -1.07 3.45; H4 -0.92 0.11 2.84; O5 1.06 0.81 2.93; H6 1.08 0.67 1.94; H(l) 2.68 2.68 2.36; H(l) 3.43 -0.05 2.43; H(l) -2.14 2.53 2.62"}, "notes": ["Some of the clean face's values are from a cell of another width.", "CH3OH* is bound differently on the clean face (O to 1 Rh), so the two faces' values are of unlike states."], "run_times": ["a search for a fragment's layers with the learned potential PET-MAD (191 atoms): 3,828 s on 16 vCPUs (AMD EPYC).", "anneals by molecular dynamics, and relaxations with a learned potential, and not DFT (139 atoms): 109 s on one shared H100.", "relaxations with a learned potential, and not DFT, 2 runs (139 to 145 atoms): 2 to 3 s each on one shared H100.", "rev-vdW-DF2 relaxation of a slab in our DFT code, 8 runs (139 to 145 atoms): 209 to 735 s each on 16 vCPUs (AMD EPYC).", "a run of our DFT code that needed more memory (139 atoms): 1,418 s on 16 vCPUs (AMD EPYC).", "rev-vdW-DF2 single point on a slab in our DFT code, with a search for lower electronic states (139 atoms): 635 s on 32 vCPUs (AMD EPYC).", "a search for a fragment's poses with the learned potential PET-MAD (106 atoms): 303 s on 16 vCPUs (AMD EPYC).", "a search for a fragment's poses among spectators with the learned potential PET-MAD (145 atoms): 630 s on 16 vCPUs (AMD EPYC).", "rev-vdW-DF2 single point on a slab in our DFT code, with a search for lower electronic states, 3 runs (139 to 145 atoms): 92 to 2,624 s each on 16 vCPUs (AMD EPYC, Intel Xeon).", "r²SCAN+rVV10 single point on a slab in our DFT code, with a search for lower electronic states, 2 runs (139 to 145 atoms): 616 to 1,041 s each on 16 vCPUs (Intel Xeon).", "optB88-vdW single point on a slab in our DFT code, with a search for lower electronic states, 2 runs (139 to 145 atoms): 109 to 456 s each on 16 vCPUs (AMD EPYC, Intel Xeon).", "RPBE single point on a slab in our DFT code, with a search for lower electronic states, 2 runs (139 to 145 atoms): 97 to 117 s each on 16 vCPUs (AMD EPYC).", "rev-vdW-DF2 force constants of an adsorbate by finite differences in our DFT code (145 atoms): 1,735 s on 16 vCPUs (Intel Xeon)."]}